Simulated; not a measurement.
{"formula": "Y3Rh9In3Si2", "space_group": "P-62m", "property": "electric field gradients and quadrupole couplings", "method": {"name": "r²SCAN", "program": "dft", "known_error": "In our tests on 74 crystals, 83 quadrupole couplings of various elements lay typically 10% from the measured ones, and within 25% four times in five, though small ones can be far off."}, "notes": ["The gradients are for atoms at rest. Vzz is the tensor's principal value of largest size. A coupling is the size of eQVzz/h, for the isotope's tabulated quadrupole moment Q (Stone, IAEA, INDC(NDS)-0833, 2021). A site's number counts its element's sites in the structure's order.", "Spin–orbit coupling is left out, which can move the gradients at and beside In. In our tests it moved some heavy elements' by next to nothing, and Bi's in Bi₂Se₃ by over half."], "caution": "Some of these results are doubtful; see the notes after them.", "structure": {"cell": {"a": 9.805, "c": 3.449}, "sites": [["Y", "3f", 0.3976, 0, 0], ["Rh", "3g", 0.167, 0, 0.5], ["Rh", "6k", 0.1849, 0.7009, 0.5], ["In", "3f", 0.7599, 0, 0], ["Si", "2c", "1/3", "2/3", 0]], "relaxed_in": "r²SCAN", "starting_structure": "a guess, made by putting other elements into another crystal's structure, and relaxing or resizing it with learned potentials"}, "values": {"sites": {"Y": {"Vzz_1e21_V_per_m2": 4.17, "asymmetry": 0.11}, "Rh1": {"Vzz_1e21_V_per_m2": -3.61, "asymmetry": 0.2}, "Rh2": {"Vzz_1e21_V_per_m2": 5.25, "asymmetry": 0.21}, "In": {"Vzz_1e21_V_per_m2": 1.71, "asymmetry": 0.89, "Vzz_axis": "along c", "isotope": "115In", "quadrupole_coupling_size_MHz": 31.9, "highest_NQR_line_MHz": 4.96}, "Si": {"Vzz_1e21_V_per_m2": -1.96, "asymmetry": 0.0}}}, "ground_state": {"method": "r²SCAN", "program": "dft", "energy_above_hull_meV_per_atom": 0, "magnetic_order": "none"}, "notes_on_the_results": {"notes": ["At In, a coarser mesh of k-points changes the gradient by 5%.", "By Löwdin's projections, In's p orbital along the axis of Vzz holds 0.71 electrons, and the two across it 0.78 each on average. These counts move charge from anions to cations, so they compare only between sites with like neighbours, and to about 0.03 electron. In our tests an imbalance of under 0.2 electron followed the gradient poorly.", "At Y, Rh1, Rh2 and Si, a coarser mesh of k-points may change the gradient by up to a quarter, or by 0.04 × 10²¹ V/m² where it is small.", "Where the asymmetry is near 1, Vzz's sign and axis say little."]}, "run_times": {"this_property": ["r²SCAN single point with electric field gradients (17 atoms, 882 k-points): 28 s on 16 vCPUs (AMD EPYC).", "r²SCAN single point with electric field gradients (17 atoms, 350 k-points): 43 s on 4 vCPUs (AMD EPYC).", "r²SCAN single point (17 atoms, 350 k-points): 61 s on 4 vCPUs (AMD EPYC).", "Together these used 14 vCPU-minutes."]}}